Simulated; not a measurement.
{"material": "HfO2 with Al on 6.25% of the cation sites and compensating vacancies on 1.56% of the O sites, as a (001) film at 0% biaxial strain", "series": ["Fluorite oxides with 2 Al on cation sites and 1 anion vacancy, in a cell of 32 formula units, as a (001) film at 0% strain: the host changes", "HfO2 with 2 X on cation sites and 1 anion vacancy, in a cell of 32 formula units, as a (001) film at 0% strain: the element X changes", "HfO2 with 2n Al on cation sites and n anion vacancies, in a cell of 32 formula units, as a (001) film at 0% strain: the number n changes", "HfO2 with 2 Al on cation sites and 1 anion vacancy, in a cell of 32 formula units, as a (001) film: the strain changes"], "method": "Plane-wave PAW DFT in our DFT code, with static nuclei, in a neutral periodic cell of 32 formula units, Hf30Al2O63. Structures were searched with the learned potential PET-MAD, which also proposed the steps, and relaxed on r²SCAN+rVV10's forces at the k-point (¼, ¼, ¼). Values in r²SCAN, PBEsol and LDA are each relaxed again in that functional, on its own lattice, and HSE06's are single points on the r²SCAN+rVV10 structures. Energies, gaps and charges are taken on four k-points that include Γ, after a search for lower electronic states, which also tries spin in the main method, and in the others if the gap is narrow. A gap is between the last filled and the first empty level there, a defect's included. The smooth cutoff is centred at 570 eV, or 510 eV in HSE06. The film is a bulk cell with no surfaces, whose plane is held at this strain from the same composition's stress-free polar phase (positive is tensile). It can stretch and shear out of that plane. The polar phase's long axis is a, its polar and spacer layers alternate along b, and its polar axis is c. Space groups are those of the pure oxides. The starting state was tested for a plateau by relaxing its atoms further, towards 0.001 eV/Å, and then its cell if they moved, and any fall of over 0.5 meV per formula unit was kept. The reversed states and any minimum on a route weren't tested so. The cations are in one fixed quasi-random arrangement. Coordinations are Hoppe's effective ones, with their weighted bond lengths. The dopants' and vacancies' sites aren't searched again in the reversed state, so it can differ in energy. Uniform reversal is a climbing elastic band on which the rows of anions along c are held in step, as is the ions' net shift along a and b. The atoms are otherwise free. A barrier is its top over the starting state. That top wasn't tested for a second unstable direction, so a lower way may lie beside it. The polarisation is half the charge that a reversal moves along c, by Berry phases. Those phases, and the images' and the reversed state's energies, are at (¼, ¼, ¼). The steepest slope is the field along c at which the band's own path would run downhill throughout. Nothing is relaxed in a field, so it only estimates the intrinsic coercive field. Real films switch by nuclei and moving walls, at lower fields. The free path holds no atoms, and its barrier depends on the cell's size. It was searched with PET-MAD, on which its way between the saddles rests. The other methods have only the saddle that is highest in the main one.", "known_errors": ["The checks against measurements give mean differences, for r²SCAN+rVV10 unless another method is named. Our marks were set beforehand. A value's is in brackets, and changes between compositions or stresses have to be within 50% of their size, with 80% going the right way.", "The polarisation by the tetragonal route, against spontaneous ones inferred from Y-doped HfO2 films: 12% off on 3 values (mark 20%). This met our marks.", "That polarisation, against √3 times the remanent one of (111) HfO2 films with Ce, Y or Zr: 2.1 times as large on 5 values (mark 20%); the changes are 46% off; 2 of 2 go the right way. This missed our marks. A remanent value counts only the part of a film that is polar and switches.", "The steepest slope of a uniform reversal's energy against its polarisation, on the route where it's least, against the coercive fields along c of (111) HfO2 films with Ce, Y or Zr: 7.7 times as large on 5 values (mark 50%). This missed our marks. Films switch by nuclei and moving walls.", "Barriers have no measured values. Other dopants weren't checked, nor the effects of vacancies or strain.", "VASP's r²SCAN+rVV10 differs by 4% on 22 barriers (of 74 meV per formula unit on average).", "In undoped crystals, on 24 barriers (of 106 meV per formula unit on average), the differences from the RPA are 5% for r²SCAN+rVV10, 7% for r²SCAN, 5% for PBEsol, 9% for LDA and 12% for HSE06.", "The free path is searched twice, the second time harder, and the lower sound one is kept. ", "Our DFT code warns that the Berry phases' mesh is coarse, but 2×2×4 k-points changed 15 polarisations by 0.3% at most.", "Another quasi-random arrangement of the dopants changed 48 uniform barriers by 11% on average, and 37 meV per formula unit at most."], "starting_state": {"r²SCAN+rVV10": {"a_b_c_A": [5.223, 4.998, 5.033], "angles_deg": [90.4, 90.2, 90.0], "volume_per_cation_site_A3": 32.85, "by_element": {"Al": {"coordination": 5.0, "bond_A": 1.904, "bader_charge_e": 2.59}, "Hf": {"coordination": 6.6, "bond_A": 2.123, "bader_charge_e": 2.73}, "O": {"coordination": 3.3, "bond_A": 2.107, "bader_charge_e": -1.38}}, "mean_anion_shifts_from_fluorite_A": {"tetragonal_along_a": 0.353, "polar_along_c": 0.242, "antipolar_along_c": 0.255}, "mean_stress_in_the_plane_GPa": 0.0}, "gap_eV": {"r²SCAN+rVV10": 4.26, "HSE06": 5.4}}, "uniform_reversal": {"by the tetragonal structure": {"motion": "The threefold oxygens go back through their fluorite sites, and the same layers end polar.", "barrier_meV_per_formula_unit": {"r²SCAN+rVV10": 59.5, "LDA": 60.8, "HSE06": 54.7}, "polarisation_uC_per_cm2": {"r²SCAN+rVV10": 45.0, "r²SCAN": 42.6, "PBEsol": 45.8, "LDA": 48.7}, "steepest_slope_as_a_field_there_and_back_MV_per_cm": {"r²SCAN+rVV10": [11.7, 8.6], "LDA": [12.4, 9.3]}, "reversed_state's_energy_meV_per_formula_unit": {"r²SCAN+rVV10": 38.1, "r²SCAN": 36.6, "PBEsol": 34.9, "LDA": 38.0}, "no_field": "In r²SCAN and PBEsol the band takes another way, or is too irregular for one.", "r²SCAN+rVV10": {"tetragonal_minimum": "a distorted one, in which only 34% of the Hf and Zr that could have eight bonds keep them", "anions'_mean_travel_against_the_cations_A": 0.48, "effective_charge_of_an_anion_over_that_travel_e": -1.95, "images": {"charge_switched_uC_per_cm2": [0.0, 7.6, 15.5, 22.8, 30.6, 43.6, 50.2, 56.3, 63.6, 71.7, 78.4, 84.7, 89.9], "energy_meV_per_formula_unit": [0.0, 9.9, 28.5, 41.9, 46.3, 38.4, 30.5, 38.8, 53.2, 59.9, 55.0, 44.4, 38.1], "largest_force_left_eV_per_A": 0.04}}, "top": {"r²SCAN+rVV10": {"a_b_c_A": [5.223, 4.998, 5.061], "angles_deg": [88.6, 87.8, 90.0], "volume_per_cation_site_A3": 33.0, "by_element": {"Al": {"coordination": 5.5, "bond_A": 1.932}, "Hf": {"coordination": 6.2, "bond_A": 2.105, "bader_charge_e": 2.73}, "O": {"coordination": 3.1, "bond_A": 2.092, "bader_charge_e": -1.38}}, "mean_anion_shifts_from_fluorite_A": {"tetragonal_along_a": 0.342, "polar_along_c": -0.137, "antipolar_along_c": -0.165}, "mean_stress_in_the_plane_GPa": -2.0}, "gap_eV": {"r²SCAN+rVV10": 4.32, "HSE06": 5.46}}}, "with the layers changing roles": {"motion": "The spacer layers turn polar as the polar ones turn into spacers. Halfway is the Pbcn structure, or the tetragonal one where the antipolar shift vanishes.", "barrier_meV_per_formula_unit": {"r²SCAN+rVV10": 48.8, "r²SCAN": 44.5, "PBEsol": 45.5, "LDA": 49.1, "HSE06": 42.6}, "polarisation_uC_per_cm2": {"r²SCAN+rVV10": 43.4, "r²SCAN": 41.1, "PBEsol": 44.3, "LDA": 47.1}, "reversed_state's_energy_meV_per_formula_unit": {"r²SCAN+rVV10": 22.4, "r²SCAN": 20.1, "PBEsol": 22.0, "LDA": 25.3}, "no_field": "In r²SCAN+rVV10, r²SCAN, PBEsol and LDA the band takes another way, or is too irregular for one.", "antipolar_shift_near_halfway_A": {"r²SCAN+rVV10": 0.12, "r²SCAN": 0.13, "PBEsol": 0.1, "LDA": 0.09}, "r²SCAN+rVV10": {"anions'_mean_travel_against_the_cations_A": 0.464, "effective_charge_of_an_anion_over_that_travel_e": -1.95, "images": {"charge_switched_uC_per_cm2": [0.0, 5.0, 10.2, 15.5, 21.1, 26.7, 32.7, 40.0, 44.3, 43.7, 45.3, 47.1, 47.7, 49.2, 52.3, 59.2, 65.9, 71.4, 77.0, 82.3, 86.8], "energy_meV_per_formula_unit": [0.0, 4.0, 13.5, 25.7, 37.4, 45.3, 47.8, 47.8, 48.7, 49.1, 45.8, 33.0, 15.8, 21.3, 37.9, 42.3, 40.3, 33.6, 26.1, 22.4], "largest_force_left_eV_per_A": 0.07}}, "top": {"r²SCAN+rVV10": {"a_b_c_A": [5.223, 4.998, 5.057], "angles_deg": [90.1, 85.6, 90.0], "volume_per_cation_site_A3": 32.91, "by_element": {"Al": {"coordination": 4.3, "bond_A": 1.843, "bader_charge_e": 2.59}, "Hf": {"coordination": 6.2, "bond_A": 2.109, "bader_charge_e": 2.73}, "O": {"coordination": 3.1, "bond_A": 2.091, "bader_charge_e": -1.38}}, "mean_anion_shifts_from_fluorite_A": {"tetragonal_along_a": 0.32, "polar_along_c": 0.008, "antipolar_along_c": 0.086}}, "gap_eV": {"r²SCAN+rVV10": 4.37, "HSE06": 5.5}}}, "across the cation planes": {"motion": "The threefold oxygens go on through a plane of cations, by the Pbcm structure. That moves charge the opposite way to the other two routes.", "barrier_meV_per_formula_unit": {"r²SCAN+rVV10": 159.1, "r²SCAN": 174.5, "PBEsol": 157.6, "LDA": 151.5, "HSE06": 186.4}, "polarisation_uC_per_cm2": {"r²SCAN+rVV10": 72.4, "r²SCAN": 74.0, "PBEsol": 71.4, "LDA": 70.6}, "steepest_slope_as_a_field_there_and_back_MV_per_cm": {"r²SCAN+rVV10": [19.4, 15.7], "r²SCAN": [20.2, 16.8], "PBEsol": [19.3, 16.1], "LDA": [20.5, 16.8]}, "reversed_state's_energy_meV_per_formula_unit": {"r²SCAN+rVV10": 13.9, "r²SCAN": 13.8, "PBEsol": 12.2, "LDA": 12.7}, "r²SCAN+rVV10": {"anions'_mean_travel_against_the_cations_A": 0.744, "effective_charge_of_an_anion_over_that_travel_e": -2.03, "images": {"charge_switched_uC_per_cm2": [0.0, 7.0, 17.1, 31.0, 50.0, 75.3, 93.9, 112.4, 127.0, 137.8, 144.8], "energy_meV_per_formula_unit": [0.0, 8.5, 43.4, 90.6, 134.0, 159.0, 142.9, 100.0, 54.5, 23.8, 13.9], "largest_force_left_eV_per_A": 0.03}}, "top": {"r²SCAN+rVV10": {"a_b_c_A": [5.223, 4.998, 4.93], "angles_deg": [89.8, 90.0, 90.0], "volume_per_cation_site_A3": 32.17, "by_element": {"Al": {"coordination": 5.2, "bond_A": 1.923, "bader_charge_e": 2.59}, "Hf": {"coordination": 6.3, "bond_A": 2.122, "bader_charge_e": 2.72}, "O": {"coordination": 3.1, "bond_A": 2.095, "bader_charge_e": -1.38}}, "mean_anion_shifts_from_fluorite_A": {"tetragonal_along_a": 0.364, "polar_along_c": 0.616, "antipolar_along_c": 0.615}, "mean_stress_in_the_plane_GPa": 2.4}, "gap_eV": {"r²SCAN+rVV10": 4.0, "HSE06": 5.15}}}}, "easiest_uniform_route": {"r²SCAN+rVV10": "with the layers changing roles", "LDA": "with the layers changing roles", "HSE06": "with the layers changing roles"}, "lowest_free_path_found": {"search": "PET-MAD relaxed 14 paths, towards 3 reversed states. The one that was kept, by its r²SCAN+rVV10 top, began as the route with the layers changing roles, taken as a moving front. It has 2 high summits in PET-MAD, of which r²SCAN+rVV10 refined 1.", "barrier_meV_per_formula_unit": {"r²SCAN+rVV10": 35.9, "r²SCAN": 26.0, "PBEsol": 30.4, "LDA": 39.8, "HSE06": 26.7}, "PET-MAD": {"deepest_well_on_the_way_under_both_polar_states_meV_per_formula_unit": 13}, "r²SCAN+rVV10": {"barrier_eV_per_cell": 1.15, "barrier_over_the_lowest_uniform_one": 0.74, "rows_of_oxygen_at_the_top": {"under a fifth of the way": 0, "on their way": 9, "over four fifths of the way": 7}}, "top": {"r²SCAN+rVV10": {"a_b_c_A": [5.223, 4.998, 5.085], "angles_deg": [90.3, 85.6, 90.0], "volume_per_cation_site_A3": 33.09, "by_element": {"Al": {"coordination": 5.1, "bond_A": 1.895}, "Hf": {"coordination": 6.4, "bond_A": 2.108, "bader_charge_e": 2.73}, "O": {"coordination": 3.2, "bond_A": 2.093, "bader_charge_e": -1.38}}, "mean_anion_shifts_from_fluorite_A": {"tetragonal_along_a": 0.368, "polar_along_c": -0.118, "antipolar_along_c": 0.234}, "mean_stress_in_the_plane_GPa": -3.8}, "gap_eV": {"r²SCAN+rVV10": 4.12, "HSE06": 5.24}}}, "changes": {"from": "HfO2 with Al on 6.25% of the cation sites and compensating vacancies on 1.56% of the O sites, stress-free", "the barrier to uniform reversal by the tetragonal structure, in meV per formula unit": {"r²SCAN+rVV10": -0.6, "LDA": 0.8, "HSE06": 0.3, "methods_agree_on_the_sign": "too close to tell among these, but there is no value in r²SCAN and PBEsol"}, "the barrier to uniform reversal with the layers changing roles, in meV per formula unit": "Not compared, as the two cases' bands pass by different structures halfway.", "the barrier to uniform reversal across the cation planes, in meV per formula unit": {"r²SCAN+rVV10": 4.5, "r²SCAN": 5.9, "PBEsol": 4.4, "LDA": 3.8, "HSE06": 2.7, "methods_agree_on_the_sign": "yes"}, "the barrier on the lowest free path found, in meV per formula unit": {"LDA": 1.0, "methods_agree_on_the_sign": "too close to tell", "note": "In the other case the free path's top may not be its true saddle."}, "the polarisation that reverses by the tetragonal structure, in μC/cm²": {"r²SCAN+rVV10": 0.5, "r²SCAN": 0.7, "PBEsol": 0.4, "LDA": 0.4, "methods_agree_on_the_sign": "yes"}, "the polarisation that reverses across the cation planes, in μC/cm²": {"r²SCAN+rVV10": 0.0, "r²SCAN": 0.1, "PBEsol": 0.0, "LDA": -0.1, "methods_agree_on_the_sign": "too close to tell"}}, "r²SCAN+rVV10_structure_at_the_top_with_the_layers_changing_roles": {"cell_A": [[10.445, 0.0, 0.0], [0.0, 9.997, 0.0], [0.775, -0.013, 10.084]], "fractional_positions": {"Al": "0.9925 0.9782 0.0123; 0.2319 0.5165 0.2743", "Hf": "0.0078 0.9897 0.5173; 0.9914 0.2273 0.2506; 0.0005 0.2229 0.7709; 0.0153 0.4844 0.0162; 0.0082 0.4898 0.5154; 0.9937 0.7392 0.2491; 0.9836 0.7378 0.7584; 0.2488 0.0242 0.2706; 0.2540 0.0141 0.7621; 0.2666 0.2789 0.0407; 0.2516 0.2659 0.5171; 0.2380 0.5118 0.7603; 0.2648 0.7516 0.0337; 0.2487 0.7500 0.5037; 0.5001 0.9983 0.0228; 0.5025 0.9890 0.5170; 0.5084 0.2452 0.2753; 0.4870 0.2453 0.7674; 0.5101 0.5007 0.0267; 0.5071 0.4889 0.5227; 0.5013 0.7403 0.2709; 0.4811 0.7439 0.7598; 0.7466 0.9991 0.2569; 0.7355 0.0114 0.7578; 0.7545 0.2569 0.0108; 0.7672 0.2566 0.5175; 0.7495 0.5006 0.2590; 0.7366 0.5131 0.7544; 0.7494 0.7583 0.0087; 0.7599 0.7566 0.5132", "O": "0.1556 0.1345 0.1459; 0.0967 0.1367 0.3968; 0.1522 0.1283 0.6429; 0.0853 0.0701 0.8843; 0.1013 0.3746 0.1531; 0.1732 0.4026 0.4053; 0.0979 0.3733 0.6530; 0.1669 0.3768 0.9025; 0.1597 0.6192 0.1463; 0.0899 0.6354 0.3873; 0.1400 0.6231 0.6314; 0.0928 0.6327 0.8846; 0.0945 0.8648 0.0987; 0.1575 0.8864 0.3926; 0.0992 0.8779 0.6579; 0.4051 0.1486 0.1373; 0.3505 0.1241 0.3943; 0.3981 0.1164 0.6433; 0.3330 0.1415 0.8886; 0.3477 0.4142 0.1628; 0.4165 0.3584 0.4147; 0.3488 0.3687 0.6582; 0.4181 0.3734 0.9123; 0.4157 0.6612 0.1158; 0.3379 0.6227 0.3681; 0.3898 0.6199 0.6327; 0.3377 0.6299 0.8824; 0.3461 0.8962 0.1464; 0.4055 0.8644 0.4016; 0.3443 0.8657 0.6451; 0.3826 0.8834 0.8938; 0.6536 0.1210 0.1315; 0.5964 0.1072 0.3792; 0.6465 0.1293 0.6305; 0.5880 0.1291 0.8855; 0.6042 0.3757 0.1499; 0.6625 0.3655 0.3968; 0.6010 0.3805 0.6551; 0.6668 0.3915 0.9041; 0.6557 0.6207 0.1321; 0.5915 0.6051 0.3773; 0.6390 0.6302 0.6278; 0.5887 0.6318 0.8804; 0.5960 0.8785 0.1475; 0.6533 0.8643 0.3945; 0.5963 0.8808 0.6520; 0.6492 0.8868 0.9007; 0.9075 0.0927 0.1251; 0.8447 0.1226 0.3776; 0.9009 0.1264 0.6300; 0.8367 0.1291 0.8732; 0.8521 0.3510 0.1516; 0.9181 0.3655 0.3949; 0.8514 0.3777 0.6466; 0.9205 0.3592 0.9039; 0.9045 0.6048 0.1350; 0.8417 0.6259 0.3783; 0.8899 0.6265 0.6270; 0.8394 0.6253 0.8776; 0.8406 0.8466 0.1550; 0.9115 0.8711 0.3934; 0.8492 0.8756 0.6449; 0.9115 0.8677 0.9039"}}, "notes_on_the_results": {"doubts": ["In r²SCAN the band by the tetragonal structure settled on another way than in r²SCAN+rVV10, so its top (53.0 meV per formula unit) isn't counted as this route's barrier.", "In PBEsol the band by the tetragonal structure settled on another way than in r²SCAN+rVV10, so its top (58.5 meV per formula unit) isn't counted as this route's barrier."]}, "run_times": ["tighter r²SCAN+rVV10 relaxations of the phases in our DFT code, 7 runs (95 atoms): 69 to 208 s each on 8 vCPUs (AMD EPYC, Intel Xeon).", "one route's r²SCAN+rVV10 relaxations and elastic bands in our DFT code, with starts and steps from PET-MAD, 4 runs (95 atoms): 880 to 4,070 s each on 8 vCPUs (AMD EPYC, Intel Xeon).", "a search for paths with PET-MAD, and its r²SCAN+rVV10 saddles in our DFT code, 2 runs (95 atoms): 1,439 to 1,697 s each on 16 vCPUs (AMD EPYC, Intel Xeon).", "r²SCAN+rVV10 single points in our DFT code, with a search for lower electronic states and Bader charges (95 atoms): 4,489 s on 8 vCPUs (Intel Xeon).", "the phases, bands and saddle relaxed again in r²SCAN, in our DFT code, with steps from PET-MAD (95 atoms): 6,676 s on 8 vCPUs (Intel Xeon).", "tighter r²SCAN relaxations of the phases in our DFT code (95 atoms): 947 s on 8 vCPUs (Intel Xeon).", "r²SCAN single points in our DFT code, with a search for lower electronic states (95 atoms): 810 s on 8 vCPUs (AMD EPYC).", "the phases, bands and saddle relaxed again in PBEsol, in our DFT code, with steps from PET-MAD (95 atoms): 5,132 s on 8 vCPUs (Intel Xeon).", "tighter PBEsol relaxations of the phases in our DFT code (95 atoms): 230 s on 8 vCPUs (AMD EPYC).", "PBEsol single points in our DFT code, with a search for lower electronic states (95 atoms): 349 s on 8 vCPUs (Intel Xeon).", "the phases, bands and saddle relaxed again in LDA, in our DFT code, with steps from PET-MAD (95 atoms): 1,986 s on 8 vCPUs (AMD EPYC).", "tighter LDA relaxations of the phases in our DFT code (95 atoms): 218 s on 8 vCPUs (Intel Xeon).", "LDA single points in our DFT code, with a search for lower electronic states (95 atoms): 253 s on 8 vCPUs (Intel Xeon).", "HSE06 single points in our DFT code, with a search for lower electronic states (95 atoms): 8,385 s on 16 vCPUs (Intel Xeon).", "r²SCAN+rVV10 single points in our DFT code, with a search for lower electronic states and Berry phases (95 atoms): 2,679 s on 8 vCPUs (AMD EPYC).", "r²SCAN single points in our DFT code, with a search for lower electronic states and Berry phases (95 atoms): 3,327 s on 8 vCPUs (AMD EPYC).", "PBEsol single points in our DFT code, with a search for lower electronic states and Berry phases (95 atoms): 1,231 s on 8 vCPUs (Intel Xeon).", "LDA single points in our DFT code, with a search for lower electronic states and Berry phases (95 atoms): 780 s on 8 vCPUs (Intel Xeon)."]}